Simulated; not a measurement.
{"formula": "BaSrMgAs2", "space_group": "Cmc2_1", "property": "dielectric response", "method": {"name": "r²SCAN perturbation theory for the field, and r²SCAN+rVV10 finite displacements for the vibrations, at 0 K", "program": "dft", "known_error": "In our tests against measurements, in r²SCAN, electronic permittivities of main-group and closed-shell compounds were typically 4% too high (65 crystals), and static ones under 20 were 4% off (85, mostly measured at room temperature)."}, "notes": ["In our tests on crystals that have gaps under 1.5 eV and no Pb or Bi, the electronic permittivity was up to 40% off.", "The indices and the reflectance, at normal incidence, hold well below the gap and above the vibrations, and the polarisability is by Clausius and Mossotti's relation. A single permittivity is a mean over directions, and the single index and the reflectance follow from the mean electronic permittivity. The principal indices are listed lowest first, and the birefringence is their spread.", "Tensors have x along a and y in the plane of a and b, and a Born tensor is that of the atom at its site's listed position, with a row for each direction of the field. An element's sites are numbered in the structure's order.", "The listed frequencies are harmonic, at Γ and transverse, with each degenerate set given once. Stability away from Γ wasn't calculated.", "The static permittivity is for a cell that keeps its shape, so it leaves out any part from a piezoelectric strain.", "The remaining notes are on the crystal's structure and ground state.", "The gap in r²SCAN+rVV10 is typically 20 to 30% too narrow, by our tests."], "caution": "Some of these results are doubtful; see the notes after them.", "structure": {"cell": {"a": 4.53, "b": 17.522, "c": 7.593}, "sites": [["Ba", "4a", 0, 0.2026, 0], ["Sr", "4a", 0, 0.0322, 0.3169], ["Mg", "4a", 0, 0.4079, 0.1643], ["As", "4a", 0, 0.1644, 0.5801], ["As", "4a", 0, 0.4435, 0.522]], "relaxed_in": "r²SCAN+rVV10", "starting_structure": "a calculated one, made by putting other elements into a structure from the Materials Project or the Crystallography Open Database and relaxing it with the learned potential PET-OMat"}, "values": {"static_permittivity": 14.9, "electronic_permittivity": 7.75, "ionic_permittivity": 7.14, "refractive_index": 2.78, "principal_refractive_indices": [2.774, 2.79, 2.79], "birefringence": 0.017, "reflectance_below_the_gap": 0.222, "electronic_polarisability_Å3_per_formula_unit": 24.9, "static_permittivity_tensor": [[14.3, 0, 0], [0, 15.6, 0], [0, 0, 14.7]], "electronic_permittivity_tensor": [[7.79, 0, 0], [0, 7.69, 0], [0, 0, 7.78]], "born_charges_e": [{"site": "Ba", "mean": 2.54, "tensor": [[2.37, 0, 0], [0, 3.13, 0.5], [0, 0.48, 2.12]]}, {"site": "Sr", "mean": 2.06, "tensor": [[2.27, 0, 0], [0, 1.58, 0.11], [0, 0.14, 2.32]]}, {"site": "Mg", "mean": 1.69, "tensor": [[1.91, 0, 0], [0, 1.54, 0.09], [0, -0.07, 1.62]]}, {"site": "As1", "mean": -3.13, "tensor": [[-3.27, 0, 0], [0, -3.24, 0.08], [0, 0.06, -2.88]]}, {"site": "As2", "mean": -3.15, "tensor": [[-3.27, 0, 0], [0, -3.01, -0.42], [0, -0.15, -3.18]]}], "infrared_active_frequencies_cm-1": [68, 71, 78, 81, 89, 104, 112, 120, 124, 132, 137, 143, 149, 150, 159, 160, 163, 190, 221, 257, 265, 273], "permittivity_that_each_adds": [0.3, 0.35, 0.03, 0.05, 0.02, 0.72, 1.08, 0.68, 0.24, 0.19, 0.05, 0.37, 1.26, 0.0, 0.27, 0.26, 0.12, 0.54, 0.01, 0.23, 0.04, 0.33], "other_optical_frequencies_cm-1": [64, 107, 116, 129, 274], "highest_polar_longitudinal_frequency_cm-1": 294}, "ground_state": {"method": "r²SCAN+rVV10", "program": "dft", "energy_above_hull_meV_per_atom": 0, "magnetic_order": "none"}, "notes_on_the_results": {"notes": ["The least direct gap is only 1.44 eV in r²SCAN+rVV10, whose gaps are usually too narrow, so the electronic permittivity and the figures that grow with it may be too large. In our tests r²SCAN's ε∞ was 7% above measurement in GaAs, but 29% in Cu₂O, whose band edge has d states.", "Of the 7.14 that the ions add to the mean permittivity, 1.26 comes from the vibration at 149 cm⁻¹ (kinetic energy 57% As and 42% Sr), 1.08 from that at 112 cm⁻¹ (58% Ba, 29% As and 13% Sr) and 0.72 from that at 104 cm⁻¹ (65% As, 19% Ba and 11% Sr). The lowest vibration that adds 0.1 or more is at 68 cm⁻¹ (68% Ba and 26% As), and adds 0.30. The polar vibrations' mean frequency, weighted by what each adds and taken over inverse squares, is 119 cm⁻¹.", "The lowest optical vibration's kinetic energy is 92% Ba, and the highest one's 86% Mg and 13% As."]}, "run_times": {"this_property": ["r²SCAN+rVV10 finite-difference Γ-point phonons with their ground state (10 atoms, 80 k-points): 1.9 min on 16 vCPUs (AMD EPYC).", "r²SCAN DFPT permittivity and Born charges with their ground state (10 atoms, 80 k-points, 270-point k-mesh for the density and further k-points of its own for the field's response): 17 min on 4 vCPUs (AMD EPYC 7R43).", "Together these used 98 vCPU-minutes."]}}